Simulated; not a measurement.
{"formula": "C3H10CuO8", "space_group": "P-1", "property": "Bader charges", "method": {"name": "r²SCAN+rVV10, with Bader's analysis of the density", "program": "our DFT code", "known_error": "In our tests on over 100 crystals, our DFT code's and VASP's mean charges of an element differed by 0.01 e in the median, and by about 0.3 e at most, in perchlorates, where our DFT code's match a calculation with all the electrons."}, "notes": ["Sites are numbered by element in the order of the structure's list, and are given only where an element's atoms differ by 0.05 e or more.", "A Bader charge is not an oxidation state: in a salt it's usually smaller, and in an alloy it also counts how the atoms share the space.", "Our own script averages the atoms' charges, and gives any maximum of the density on a bond between two like atoms of a non-metal or metalloid to those atoms.", "The remaining notes are on the crystal's structure and ground state.", "r²SCAN binds monovalent Cu in oxides too weakly against divalent Cu and the metal, by about 0.1 eV for each Cu atom in our test against measurement. So it makes Cu₂O unstable against CuO and Cu, though the real one is stable.", "Without a U, the gap in r²SCAN+rVV10 of a compound with moments on an open d shell can be several times too narrow.", "r²SCAN+rVV10 can choose the wrong magnetic order, or give one to a crystal that really has none."], "caution": "The crystal's structure or ground state is in some doubt; see the notes after the results.", "values": {"mean_charges_e": {"Cu": 1.31, "H": 0.53, "C": 1.13, "O": -1.25}, "charges_of_unlike_sites_e": {"H1": 0.08, "H2": 0.65, "H3": 0.64, "H4": 0.13, "H5": 0.63, "H6": 0.65, "H7": 0.63, "H8": 0.64, "H9": 0.65, "H10": 0.64, "C1": 1.71, "C2": -0.05, "C3": 1.72}, "mean_basin_volumes_Å3": {"Cu": 9.4, "H": 2.4, "C": 6.2, "O": 15.7}}, "structure": {"cell": {"a": 5.136, "b": 7.531, "c": 9.948, "alpha": 106.36, "beta": 98.28, "gamma": 94.01}, "sites": [["Cu", "1a", 0, 0, 0], ["Cu", "1b", 0, 0, 0.5], ["H", "2i", 0.1557, 0.5445, 0.291], ["H", "2i", 0.2276, 0.9867, 0.7328], ["H", "2i", 0.2445, 0.9663, 0.2901], ["H", "2i", 0.265, 0.4593, 0.1288], ["H", "2i", 0.2627, 0.2781, 0.8765], ["H", "2i", 0.3159, 0.8088, 0.6267], ["H", "2i", 0.3098, 0.3592, 0.688], ["H", "2i", 0.3646, 0.33, 0.5324], ["H", "2i", 0.3887, 0.841, 0.3761], ["H", "2i", 0.4707, 0.1691, 0.9395], ["C", "2i", 0.1353, 0.6308, 0.8769], ["C", "2i", 0.1457, 0.42, 0.2016], ["C", "2i", 0.2887, 0.2759, 0.2512], ["O", "2i", 0.1691, 0.8884, 0.6399], ["O", "2i", 0.2108, 0.7941, 0.9612], ["O", "2i", 0.2191, 0.8915, 0.3551], ["O", "2i", 0.248, 0.1045, 0.1778], ["O", "2i", 0.2874, 0.5068, 0.8608], ["O", "2i", 0.2906, 0.1542, 0.8848], ["O", "2i", 0.3342, 0.2645, 0.6016], ["O", "2i", 0.4549, 0.3319, 0.3635]], "relaxed_in": "r²SCAN+rVV10", "starting_structure": "a measured one from the Crystallography Open Database"}, "ground_state": {"method": "r²SCAN+rVV10", "program": "our DFT code", "energy_above_hull_meV_per_atom": 52, "magnetic_order": "ferromagnetic", "kind_of_order_is_decided_in_this_method": false}, "notes_on_the_results": {"notes": ["The basins leave out 2% of the cell, where the density is under 0.001 electrons per bohr³.", "The remaining notes are on the crystal's structure and ground state.", "The magnetic order is undecided, since the lowest states are too close to rank with confidence."]}, "run_times": {"this_property": ["Our DFT code, r²SCAN+rVV10 single point with Bader charges (44 atoms, 128 k-points, spin-polarised): 93 s on 16 vCPUs (AMD EPYC)."]}}